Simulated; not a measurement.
{"formula": "BaAg2Au9", "space_group": "R-3m", "property": "Mössbauer parameters", "of": {"nucleus": "197Au"}, "method": {"name": "r²SCAN", "program": "dft", "known_error": "Those of linear gold(I) were 11 to 38% too small, and those of square-planar gold(III) up to 1.9 mm/s off, most of all where the measured one is near zero."}, "notes": ["Spin–orbit coupling is left out, which can move the gradients at and beside Au. In our tests it moved some heavy elements' by next to nothing, and Bi's in Bi₂Se₃ by over half.", "The line was fitted to shifts from −1.47 to +2.45 mm/s, so one outside that range may be further off."], "values": {"sites": {"Au1": {"isomer_shift_mm_per_s": null, "quadrupole_splitting_mm_per_s": -2.42, "Vzz_1e21_V_per_m2": -22.8, "asymmetry": 0, "Vzz_axis": "along c"}, "Au2": {"isomer_shift_mm_per_s": null, "quadrupole_splitting_mm_per_s": -3.35, "Vzz_1e21_V_per_m2": -31.6, "asymmetry": 0, "Vzz_axis": "along c"}, "Au3": {"isomer_shift_mm_per_s": null, "quadrupole_splitting_mm_per_s": -2.59, "Vzz_1e21_V_per_m2": -22.8, "asymmetry": 0.66, "Vzz_axis": "at 42° to its shortest bond (to Au)"}}}, "structure": {"cell": {"a": 5.634, "c": 26.865}, "sites": [["Ba", "3a", 0, 0, 0], ["Ag", "6c", 0, 0, 0.1521], ["Au", "3b", 0, 0, 0.5], ["Au", "6c", 0, 0, 0.3337], ["Au", "18h", 0.1637, 0.8363, 0.2466]], "relaxed_in": "r²SCAN", "starting_structure": "a calculated one from the Alexandria database"}, "ground_state": {"method": "r²SCAN", "program": "dft", "energy_above_hull_meV_per_atom": 46, "magnetic_order": "none"}, "notes_on_the_results": {"notes": ["The parameters are for atoms at rest. Velocities are for the γ ray of 77.3 keV. The splitting has the sign of eQVzz, for the ground level's tabulated quadrupole moment Q of +547 mb (Stone, IAEA, INDC(NDS)-0833, 2021). A site's number counts its element's sites in the structure's order.", "At Au1 the isomer shift comes out as +1.09 mm/s.", "At Au2 the isomer shift comes out as +2.56 mm/s.", "At Au3 the isomer shift comes out as +1.02 mm/s.", "By Löwdin's projections in the DFT code, Au1's d orbitals hold 9.76 electrons, and dxy + dx²−y² − (dxz + dyz)/2 − dz² is +0.05, with z along the axis of Vzz; Au2's d orbitals hold 9.74 electrons, and dxy + dx²−y² − (dxz + dyz)/2 − dz² is +0.03, with z along the axis of Vzz; Au3's d orbitals hold 9.74 electrons, and dxy + dx²−y² − (dxz + dyz)/2 − dz² is +0.04, with z along the axis of Vzz. These counts move charge from anions to cations, so they compare only between sites with like neighbours, and to about 0.03 electron. A positive imbalance makes Vzz more positive, but uneven p orbitals, which aren't counted, often outweigh it.", "The isomer shift is against a source in Pt, from the density at the nucleus by a straight line that is fitted to the measured shifts of 12 sites. It misses those by nearly a fifth of their range, so the shift isn't given as a value."]}, "run_times": {"this_property": ["r²SCAN single point with electric field gradients (12 atoms, 864 k-points): 1.7 min on 4 vCPUs (Intel Xeon).", "r²SCAN single point with electric field gradients on a coarser k-mesh as a check (12 atoms, 392 k-points): 25 s on 4 vCPUs (Intel Xeon).", "r²SCAN single point (12 atoms, 392 k-points): 78 s on 4 vCPUs (Intel Xeon).", "Together these used 14 vCPU-minutes."]}}